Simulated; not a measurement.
{"formula": "Cs3TeO4Cl", "space_group": "P-43m", "property": "effective masses", "method": {"name": "r²SCAN+rVV10 without spin–orbit coupling or phonons, as the bare bands' conductivity masses, averaged over each edge's carriers at 300 K", "program": "The DFT code and BoltzTraP2 26.3.1", "known_error": "We have no test on bands as narrow as its holes', whose masses depend strongly on the functional, and whose real carriers often hop as small polarons, while in our tests the electrons' masses of 12 semiconductors were 8% off HSE06's."}, "notes": ["The distance to the next band is the least at one k-point, among the states within 0.1 eV of the edge.", "Spin–orbit coupling on its heavy atoms can change the masses markedly.", "The remaining notes are on the crystal's structure and ground state.", "The gap in r²SCAN+rVV10 is typically 20 to 30% too narrow, by our tests."], "structure": {"cell": {"a": 6.419}, "sites": [["Cs", "3c", 0, 0.5, 0.5], ["Te", "1a", 0, 0, 0], ["Cl", "1b", 0.5, 0.5, 0.5], ["O", "4e", 0.1647, 0.1647, 0.1647]], "relaxed_in": "r²SCAN+rVV10", "starting_structure": "a calculated one, made by putting other elements into a structure from the Materials Project or the Crystallography Open Database and relaxing it with the learned potential PET-OMat"}, "values": {"electron_mass_mₑ": 0.71, "electron_density_of_states_mass_mₑ": 0.68, "effective_density_of_conduction_states_at_300_K_per_cm3": 1.4e+19, "conduction_bottom_at": "Γ", "distance_to_the_next_conduction_band_eV": 2.53, "hole_mass_mₑ": 9.3, "hole_density_of_states_mass_mₑ": 17, "effective_density_of_valence_states_at_300_K_per_cm3": 1.8e+21, "valence_top_at": "Γ", "distance_to_the_next_valence_band_eV": 0.0}, "ground_state": {"method": "r²SCAN+rVV10", "program": "dft", "energy_above_hull_meV_per_atom": 78, "magnetic_order": "none"}, "notes_on_the_results": {"notes": ["Three bands meet at the valence top, to within 5 meV."]}, "run_times": {"this_property": ["r²SCAN+rVV10 single point with band energies (9 atoms, 32 k-points, bands at 19 k-points): 14 s on 4 vCPUs (Intel Xeon).", "r²SCAN+rVV10 single point with band energies, 4 runs (9 atoms, 32 k-points): from 9 s (bands at 87 k-points) to 25 s (bands at 320 k-points) on 16 vCPUs (Intel Xeon), summing to 66 s.", "BoltzTraP2, band interpolation and Boltzmann transport (9 atoms, 7 bands, 250 irreducible k-points): 5 s on 4 vCPUs (AMD EPYC).", "Together these used 19 vCPU-minutes."]}}